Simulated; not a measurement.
{"formula": "TlBF4", "space_group": "Pnma", "property": "effective masses", "method": {"name": "r²SCAN without spin–orbit coupling or phonons, as the bare bands' conductivity masses, averaged over each edge's carriers at 300 K", "program": "The DFT code and BoltzTraP2 26.3.1"}, "notes": ["A carrier's mass is the harmonic mean over directions.", "The distance to the next band is the least at one k-point, among the states within 0.1 eV of the edge.", "Spin–orbit coupling on its heavy atoms can change the masses markedly.", "Coordinates of k are in the reciprocal axes of the conventional cell.", "The remaining notes are on the crystal's structure and ground state.", "Without spin–orbit coupling, the gap in r²SCAN of a halide of Tl or Pb is typically about 10% too narrow.", "With spin–orbit coupling a gap in r²SCAN is usually too narrow, so it needn't be nearer the real one than the gap without."], "caution": "Some of these results are doubtful; see the notes after them.", "values": {"electron_mass_mₑ": 0.78, "electron_masses_by_direction_mₑ": {"along b": 0.68, "along c": 0.73, "along a": 1.0}, "electron_density_of_states_mass_mₑ": 1.2, "effective_density_of_conduction_states_at_300_K_per_cm3": 3.5e+19, "conduction_bottom_at": "zone-boundary point k = (0, 0.5, 0.5)", "distance_to_the_next_conduction_band_eV": 0.0, "hole_mass_mₑ": 4.0, "hole_masses_by_direction_mₑ": {"along a": 2.1, "along c": 5.2, "along b": 12}, "hole_density_of_states_mass_mₑ": 6.3, "effective_density_of_valence_states_at_300_K_per_cm3": 4e+20, "valence_top_at": "Γ", "distance_to_the_next_valence_band_eV": 0.0}, "structure": {"cell": {"a": 9.136, "b": 5.56, "c": 7.265}, "sites": [["Tl", "4c", 0.1839, 0.25, 0.1653], ["B", "4c", 0.0655, 0.25, 0.6914], ["F", "4c", 0.1807, 0.25, 0.5641], ["F", "4c", 0.4305, 0.25, 0.8968], ["F", "8d", 0.0778, 0.0444, 0.8044]], "relaxed_in": "r²SCAN", "starting_structure": "a measured one from the Crystallography Open Database"}, "ground_state": {"method": "r²SCAN", "program": "dft", "energy_above_hull_meV_per_atom": 0, "magnetic_order": "none"}, "notes_on_the_results": {"notes": ["Two bands meet at the conduction bottom.", "HSE06 puts the valence top near k = (0, 0.33, 0), so the holes' masses may differ from these."], "on_the_method": {"known_error": "We have no test on bands as narrow as its holes', whose masses depend strongly on the functional, and whose real carriers often hop as small polarons."}}, "run_times": {"this_property": ["r²SCAN single point with band energies, 5 runs (24 atoms, 24 k-points): from 9 s (bands at 39 k-points) to 25 s (bands at 320 k-points) on 16 vCPUs (AMD EPYC), summing to 92 s.", "r²SCAN single point with band energies (24 atoms, 24 k-points, bands at 1 k-point): 11 s on 4 vCPUs (AMD EPYC).", "BoltzTraP2, band interpolation and Boltzmann transport (24 atoms, 8 bands, 478 irreducible k-points): 6 s on 4 vCPUs (Intel Xeon).", "Together these used 26 vCPU-minutes."]}}